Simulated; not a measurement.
{"material": "P6₃/mmc TiSe(10-10) on Pnma NiSi(001)", "family": "joints between two conductors", "design": {"substrate": "NiSi", "film": "TiSe", "fit": 1}, "method": "One abrupt interface between two stoichiometric slabs in vacuum, at 0 K, with the film strained to the substrate. Indices are on the axes of each space group's standard setting. Each crystal was relaxed beforehand in r²SCAN+rVV10 in VASP. The learned potential PET-MAD ranked its faces and endings, and with D3 chose the arrangement, and but for magnetic metals and some other magnets set the film's thinning and inner displacements and each slab's far face, which DFT holds as they are. r²SCAN+rVV10 in our DFT code (PAW, 480 eV, dipole correction) relaxed up to 6 Å on each side of the interface, and the same atoms of each slab alone, for up to three pairs of endings. The values are those of the pair with the highest work of separation less the cost of its two cuts, which is the potential's less what the bare slabs gain in DFT.", "check_against_measurements": {"summary": "The works were compared with published values for 30 pairs. The 6 pairs of solid elements, whose values rest on estimated surface energies, were 0.27 J/m² off (root mean square), but the 24 of a metal on a carbide, nitride or boride, mostly measured as liquid drops and then raised by 28% (the median by which the solid metals' calculated surface energies exceed their liquids' measured surface tensions), were 1.3 J/m² too high on average, and their differences hardly beat predicting none (1.15 against 1.26 J/m²). The work functions of 41 faces, nearly all of elements, were 0.31 eV off, and 0.11 eV too low on average. Works between other compounds, and the distance, are unchecked. About a fifth of the library was added after this comparison: most of its magnets, ordered alloys and semimetals, every crystal of over 24 atoms, and those with Pr, Nd or a noble gas.", "properties": {"work of separation": {"bar": "missed, with an error in a change of 1.18 J/m², against a bar of 0.45 and 1.44 for predicting no change", "least_change_taken_as_resolved": "1.45 J/m²"}, "contact potential": {"bar": "missed, with an error in a change of 0.41 eV, against a bar of 0.30 and 0.82 for predicting no change", "least_change_taken_as_resolved": "0.45 eV"}}}, "warnings": ["Nothing tests how far the two crystals would react in time, or whether this interface could be grown. Other faces, endings or oxygen contents can give very different values."], "caution": "Some of these results are doubtful; see the notes after them.", "substrate": {"formula": "NiSi", "space_group": "Pnma", "lattice_lengths_A": [5.109, 3.329, 5.567], "face": "(001)", "cells_in_the_ending": 1, "outer_planes_before_relaxing": "Si, Ni at 0.6 Å, Ni at 1.3 Å, Si at 1.9 Å", "on_the_relaxed_bare_face": "each element's outermost atom lies at a depth of 0.0 Å for Si and 0.7 Å for Ni", "bare_work_function_eV": 4.6}, "film": {"formula": "TiSe", "space_group": "P6_3/mmc", "lattice_lengths_A": [3.415, 3.415, 6.753], "face": "(10-10)", "cells_in_the_ending": 1, "outer_planes_before_relaxing": "Se, Ti₂ at 1.0 Å, Se at 2.0 Å, Se at 3.0 Å", "on_the_relaxed_bare_face": "each element's outermost atom lies at a depth of 0.0 Å for Se and 1.3 Å for Ti", "note": "The lattice lengths are the unstrained crystal's, and the bare levels the strained film's.", "bare_work_function_eV": 3.97}, "fit": "3 cells of TiSe(10-10) on 4 of NiSi(001), with [0001] along [010], in 68.0 Å² and 128 atoms; the film is strained by −0.3% and −1.4% in the plane and +0.9% along its normal", "values": {"work_of_separation_J_per_m2": 1.73, "shortest_distance_across_A": 2.39, "contact_potential_eV": -0.63}, "standard_errors": {}, "definitions": {"work_of_separation_J_per_m2": "The energy to part the interface into two relaxed slabs, with the film still strained.", "shortest_distance_across_A": "The shortest distance between an atom of the substrate and one of the film.", "contact_potential_eV": "The film's work function less the substrate's, on the bare faces that join."}, "search": ["the learned potential PET-MAD, with D3's dispersion, relaxed 32 placings, and has a work of separation of 1.82 J/m² for this one", "NiSi ends, before relaxing and in one cell of its face, in Si, Ni at 0.6 Å, Ni at 1.3 Å, Si at 1.9 Å", "TiSe ends, before relaxing and in one cell of its face, in Se, Ti₂ at 1.0 Å, Se at 2.0 Å, Se at 3.0 Å"], "other_endings": [], "bonding": "shortest distance across 2.39 Å (Se–Si, the film's atom first); contacts within 1.17 times their covalent radii and 0.7 Å of both atoms' shortest: Se–Si 2.9 per nm² at 2.39 Å, Se–Ni 4.4 per nm² at 2.42–2.78 Å, Ti–Si 11.8 per nm² at 2.55–2.93 Å, Ti–Ni 11.8 per nm² at 2.60–3.08 Å", "structure": {"cell_A": [[6.657, 0.0, 0.0], [0.0, 10.218, 0.0], [0.0, 0.0, 38.4]], "symbols": "Si Ni Ni Si Si Ni Ni Si Si Ni Ni Si Si Ni Ni Si Si Ni Ni Si Si Ni Ni Si Si Ni Ni Si Si Ni Ni Si Si Ni Ni Si Si Ni Ni Si Si Ni Ni Si Si Ni Ni Si Si Ni Ni Si Si Ni Ni Si Si Ni Ni Si Si Ni Ni Si Si Ni Ni Si Si Ni Ni Si Si Ni Ni Si Si Ni Ni Si Se Ti Ti Se Se Ti Ti Se Se Ti Ti Se Se Ti Ti Se Se Ti Ti Se Se Ti Ti Se Se Ti Ti Se Se Ti Ti Se Se Ti Ti Se Se Ti Ti Se Se Ti Ti Se Se Ti Ti Se", "substrate_atoms": 80, "positions_from_the_learned_potential_A": [[2.5, 0.94, 6.67], [0.83, 2.42, 7.09], [0.83, 5.02, 7.75], [2.5, 3.46, 8.23], [0.83, 1.61, 9.25], [2.5, 0.02, 9.8], [2.5, 2.6, 10.46], [0.83, 4.19, 11.06], [2.5, 0.91, 11.97], [0.83, 2.51, 12.56], [0.83, 5.07, 13.24], [2.5, 3.47, 13.83], [0.82, 1.63, 14.72], [2.48, 0.02, 15.32], [2.45, 2.64, 15.97], [0.78, 4.18, 16.64], [2.48, 0.96, 17.4], [0.78, 2.45, 18.09], [0.49, 4.94, 18.98], [2.44, 3.68, 18.84], [2.5, 6.04, 6.67], [0.83, 7.53, 7.09], [0.83, 10.13, 7.75], [2.5, 8.57, 8.23], [0.83, 6.72, 9.25], [2.5, 5.13, 9.8], [2.5, 7.71, 10.46], [0.83, 9.3, 11.06], [2.5, 6.02, 11.97], [0.83, 7.62, 12.56], [0.83, 10.18, 13.24], [2.5, 8.58, 13.83], [0.85, 6.76, 14.73], [2.46, 5.17, 15.4], [2.48, 7.65, 16.11], [0.82, 9.27, 16.63], [2.4, 5.99, 17.74], [0.53, 7.6, 18.22], [1.1, 10.15, 18.82], [2.52, 8.34, 18.78], [5.83, 0.94, 6.67], [4.16, 2.42, 7.09], [4.16, 5.02, 7.75], [5.82, 3.46, 8.23], [4.16, 1.61, 9.25], [5.82, 0.02, 9.8], [5.82, 2.6, 10.46], [4.16, 4.19, 11.06], [5.82, 0.91, 11.97], [4.16, 2.51, 12.56], [4.16, 5.07, 13.24], [5.82, 3.47, 13.83], [4.16, 1.64, 14.77], [5.84, 0.04, 15.38], [5.86, 2.54, 16.0], [4.18, 4.17, 16.51], [5.84, 0.87, 17.67], [4.16, 2.47, 17.93], [4.34, 4.92, 18.76], [5.72, 3.1, 19.45], [5.83, 6.04, 6.67], [4.16, 7.53, 7.09], [4.16, 10.13, 7.75], [5.82, 8.57, 8.23], [4.16, 6.72, 9.25], [5.82, 5.13, 9.8], [5.82, 7.71, 10.46], [4.16, 9.3, 11.06], [5.82, 6.02, 11.97], [4.16, 7.62, 12.56], [4.16, 10.18, 13.24], [5.82, 8.58, 13.83], [4.14, 6.74, 14.76], [5.84, 5.16, 15.31], [5.85, 7.7, 15.96], [4.17, 9.3, 16.57], [5.83, 5.94, 17.45], [4.45, 7.63, 18.04], [3.96, 10.2, 18.78], [5.83, 9.1, 19.46], [6.21, 9.22, 31.73], [4.74, 0.7, 30.42], [1.02, 0.7, 30.42], [2.88, 2.4, 29.8], [6.21, 0.7, 28.49], [4.5, 2.4, 27.68], [1.26, 2.4, 27.68], [2.88, 0.7, 26.66], [6.19, 9.22, 25.65], [4.56, 0.72, 24.44], [1.21, 0.68, 24.82], [2.75, 2.4, 23.63], [6.46, 0.71, 22.54], [4.52, 9.4, 21.76], [1.05, 8.9, 21.28], [2.74, 0.7, 20.71], [6.21, 2.4, 31.73], [4.74, 4.11, 30.42], [1.02, 4.11, 30.42], [2.88, 5.81, 29.8], [6.21, 4.1, 28.49], [4.5, 5.81, 27.68], [1.26, 5.81, 27.68], [2.88, 4.1, 26.66], [6.2, 2.39, 25.66], [4.53, 3.97, 24.64], [1.19, 4.22, 24.68], [2.92, 5.82, 23.72], [6.23, 4.12, 22.65], [4.55, 2.23, 21.86], [1.09, 2.8, 21.01], [3.3, 4.28, 20.96], [6.21, 5.81, 31.73], [4.74, 7.51, 30.42], [1.02, 7.51, 30.42], [2.88, 9.22, 29.8], [6.21, 7.51, 28.49], [4.5, 9.21, 27.68], [1.26, 9.21, 27.68], [2.88, 7.51, 26.66], [6.12, 5.8, 25.66], [4.5, 7.64, 24.71], [1.18, 7.41, 24.68], [2.76, 9.22, 23.65], [6.13, 7.46, 22.68], [5.64, 6.66, 20.27], [1.31, 5.77, 21.79], [3.1, 7.41, 20.93]], "relaxed_positions_A": [[2.5, 0.94, 6.67], [0.83, 2.42, 7.09], [0.83, 5.02, 7.75], [2.5, 3.46, 8.23], [0.83, 1.61, 9.25], [2.5, 0.02, 9.8], [2.5, 2.6, 10.46], [0.83, 4.19, 11.06], [2.5, 0.91, 11.97], [0.83, 2.51, 12.56], [0.83, 5.07, 13.24], [2.5, 3.47, 13.83], [0.82, 1.64, 14.74], [2.48, 0.03, 15.32], [2.46, 2.64, 15.98], [0.78, 4.18, 16.68], [2.47, 0.95, 17.43], [0.79, 2.46, 18.13], [0.5, 4.95, 19.01], [2.44, 3.69, 18.92], [2.5, 6.04, 6.67], [0.83, 7.53, 7.09], [0.83, 10.13, 7.75], [2.5, 8.57, 8.23], [0.83, 6.72, 9.25], [2.5, 5.13, 9.8], [2.5, 7.71, 10.46], [0.83, 9.3, 11.06], [2.5, 6.02, 11.97], [0.83, 7.62, 12.56], [0.83, 10.18, 13.24], [2.5, 8.58, 13.83], [0.85, 6.76, 14.75], [2.45, 5.15, 15.42], [2.48, 7.65, 16.09], [0.82, 9.29, 16.65], [2.42, 6.02, 17.79], [0.56, 7.6, 18.22], [1.05, 10.14, 18.81], [2.52, 8.35, 18.91], [5.83, 0.94, 6.67], [4.16, 2.42, 7.09], [4.16, 5.02, 7.75], [5.82, 3.46, 8.23], [4.16, 1.61, 9.25], [5.82, 0.02, 9.8], [5.82, 2.6, 10.46], [4.16, 4.19, 11.06], [5.82, 0.91, 11.97], [4.16, 2.51, 12.56], [4.16, 5.07, 13.24], [5.82, 3.47, 13.83], [4.16, 1.63, 14.78], [5.83, 0.03, 15.39], [5.84, 2.54, 16.01], [4.19, 4.18, 16.56], [5.82, 0.9, 17.72], [4.15, 2.48, 17.98], [4.32, 4.93, 18.78], [5.7, 3.12, 19.51], [5.83, 6.04, 6.67], [4.16, 7.53, 7.09], [4.16, 10.13, 7.75], [5.82, 8.57, 8.23], [4.16, 6.72, 9.25], [5.82, 5.13, 9.8], [5.82, 7.71, 10.46], [4.16, 9.3, 11.06], [5.82, 6.02, 11.97], [4.16, 7.62, 12.56], [4.16, 10.18, 13.24], [5.82, 8.58, 13.83], [4.14, 6.74, 14.78], [5.85, 5.16, 15.32], [5.84, 7.71, 15.97], [4.16, 9.31, 16.61], [5.83, 5.96, 17.48], [4.42, 7.63, 18.08], [3.95, 10.18, 18.78], [5.82, 9.08, 19.49], [6.24, 9.24, 31.87], [4.78, 0.72, 30.57], [1.05, 0.72, 30.57], [2.91, 2.42, 29.95], [6.24, 0.72, 28.64], [4.54, 2.42, 27.83], [1.29, 2.42, 27.83], [2.92, 0.72, 26.8], [6.23, 9.24, 25.77], [4.63, 0.76, 24.5], [1.25, 0.69, 24.94], [2.79, 2.42, 23.77], [6.5, 0.72, 22.61], [4.54, 9.43, 21.92], [1.01, 8.95, 21.25], [2.84, 0.73, 20.78], [6.24, 2.42, 31.87], [4.78, 4.13, 30.57], [1.05, 4.13, 30.57], [2.91, 5.83, 29.95], [6.24, 4.12, 28.64], [4.54, 5.83, 27.83], [1.29, 5.83, 27.83], [2.92, 4.12, 26.8], [6.24, 2.41, 25.79], [4.57, 3.96, 24.71], [1.22, 4.27, 24.81], [2.95, 5.83, 23.83], [6.32, 4.11, 22.76], [4.59, 2.27, 21.98], [1.11, 2.83, 20.99], [3.31, 4.3, 21.06], [6.24, 5.83, 31.87], [4.78, 7.53, 30.57], [1.05, 7.54, 30.57], [2.91, 9.24, 29.95], [6.24, 7.53, 28.64], [4.54, 9.23, 27.83], [1.29, 9.23, 27.83], [2.92, 7.53, 26.8], [6.14, 5.82, 25.8], [4.55, 7.65, 24.77], [1.21, 7.39, 24.78], [2.82, 9.23, 23.8], [6.19, 7.47, 22.76], [5.67, 6.63, 20.33], [1.31, 5.8, 21.85], [3.1, 7.46, 21.06]], "largest_force_eV_per_A": 0.036}, "notes_on_the_results": {"warnings": ["The joined cell has rearranged, moving an atom of Ti in TiSe by 2.0 Å, and another search could end elsewhere.", "The crystals have begun to react or mix, and the values include that. These atoms have lost at least half of their shortest bonds to their own crystal, and are bonded to the other: 1 Ti of TiSe (from Se to Si).", "The calculated cell of TiSe differs in shape from its measured one by over 5%, so the fit and the strains may not be the real crystal's."]}, "run_times": ["structure search with the learned potential PET-MAD and D3 (128 atoms): 158 s on 16 vCPUs (Intel Xeon).", "r²SCAN+rVV10 relaxation of a slab in our DFT code, 3 runs (48 to 128 atoms): 149 to 595 s each on 16 vCPUs (Intel Xeon).", "r²SCAN+rVV10 single point of a slab in our DFT code, 3 runs (48 to 128 atoms): 98 to 473 s each on 16 vCPUs (AMD EPYC, Intel Xeon)."]}